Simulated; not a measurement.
{"formula": "MgWO4", "space_group": "P2/c", "property": "a U for most anions' p and metals' d shells, and the gap", "method": {"name": "ACBN0, starting from the crystal as relaxed in r²SCAN", "program": "Octopus 16.4; Quantum ESPRESSO 7.5", "run_in": "PBEsol+U by ACBN0", "as_run": ["Octopus calculated a U, less its J, for each shell below, from its own orbitals and occupations by ACBN0, self-consistently in PBEsol, without spin or spin–orbit coupling and with no atom moved."], "by_quantity": ["band gap: PBEsol with ACBN0's U's"], "in_general": "ACBN0 gives most anions' p shells and most metals' filled or filling d shells a U, from their Hartree–Fock energy, self-consistently in PBEsol without spin–orbit coupling. Its orbitals aren't orthogonalised, which can change gaps by 1 eV. A magnet starts from its ground state's order, and its orbitals' states aren't searched. On 67 crystals, four magnetic, our tests missed measured gaps by 0.5 eV on average, and by up to 2.4. Octopus calculates the U's and the bands, and Quantum ESPRESSO checks the gap with the same U's. Our own scripts read the gaps from them."}, "notes": ["Octopus calculated a U, less its J, for each shell below, from its own orbitals and occupations by ACBN0, self-consistently in PBEsol, without spin or spin–orbit coupling and with no atom moved.", "The band edges were sought on the k-mesh, and at the ground state's own edges and nearest valleys."], "structure": {"cell": {"a": 4.685, "b": 5.687, "c": 4.923, "beta": 90.5}, "sites": [["Mg", "2e", 0, 0.1712, 0.25], ["W", "2f", 0.5, 0.6827, 0.25], ["O", "4g", 0.243, 0.1229, 0.5995], ["O", "4g", 0.284, 0.3925, 0.0634]], "relaxed_in": "r²SCAN", "starting_structure": "a measured one from the Crystallography Open Database"}, "values": {"band_gap_by_ACBN0_in_eV": 4.54, "mean_U_of_the_most_electronegative_anion's_p_shell_by_ACBN0_in_eV": 8.6}, "notes_on_the_results": {"notes": ["Hubbard U: W 5d 0.81, O1 2p 8.56 and O2 2p 8.57 eV. No other shell gets one. A state counts towards a U by its share on that shell, so the U is smaller, often by half, where the shell's band mixes with another.", "Band gap: those U's give 4.54 eV (Quantum ESPRESSO, which checks it, gives 4.59 eV). It is indirect, and the least direct one is 4.70 eV. In plain PBEsol, on the same structure, the gap is 3.37 eV."]}, "run_times": {"this_calculation": ["Octopus, PBEsol ACBN0 self-consistent DFT+U ground state with a second run without U (12 atoms, 4×4×4 k-mesh, 28×30×34 real-space grid): 12 min on 16 vCPUs (Intel Xeon)."]}}